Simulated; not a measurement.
{"material": "amorphous Sc₀.₉Al₀.₁O₁.₅ on monolayer MoS₂", "family": "amorphous insulators on monolayer channels", "design": {"channel": "MoS2", "host": "Sc", "guest": "Al", "share": 0.1, "nitrogen": 0}, "what": "one periodic stack of amorphous Sc₀.₉Al₀.₁O₁.₅ and monolayer MoS₂, with two interfaces", "formula": "Al5Mo12Sc43H8O76S24", "method": "A stack is periodic, with one perfect trigonal prismatic sheet of 12 formula units between the two faces of a film of the insulator. The film was melted and quenched alone by the learned potential PET-MAD, with every mass set to 25 u, and four hydrogens on each face, which extra anions balance (two H₂O in an oxide). Restraints kept it within 21 Å, the anions apart, and each hydrogen on an anion near its face. That potential, with D3's dispersion, laid the sheet on the film and set the stack's height. Then r²SCAN+rVV10 relaxed its atoms for up to about eight steps at Γ, and r²SCAN at one other k-point lined up the sheet and the film's middle by the potentials at their atoms. The insulator's edges are medians over 6 cells of the glass alone, which PET-MAD quenched and r²SCAN relaxed. They are from PBE0 with 1/ε∞ of exact exchange, in one snapshot of PET-MAD's zero-point and 300 K vibrations. The sheet is cut from the 2H crystal, as r²SCAN+rVV10 relaxes that. Its edges are the free sheet's in HSE06, each moved as spin–orbit coupling moves r²SCAN's. The code is our DFT code, but for the crystal, the spin–orbit shifts and the glass's ε∞, which are VASP's.", "check_against_measurements": {"summary": "This method failed its check, against 20 barriers for holes by photoemission on MoS₂ and WS₂ of one or more layers. A change of insulator was 1.31 eV off (root mean square), where 0.5 was allowed and predicting no change gives 1.28. The values were 1.0 eV off, and the worst, one each of TiO₂ and ZnO, 2.5 eV. Three changes of channel on silica were 0.95 eV off, against 0.57. Six conduction edges by internal photoemission were from 0.4 eV too low to 1.4 eV too high. These figures are from before hydrogen was tethered to the anions in the melt. The channel's gap, which the barrier for electrons subtracts, is unchecked, as are the density, the permittivity and the bonds.", "properties": {}}, "caveats": ["The barriers rest on the dipoles of the film's faces, which the potential and the assumed amount of hydrogen set, and the standard errors leave that out. The potential feels no long-range field, and nothing keeps a film unpolarised. So a stack's barriers are for the film's middle, between faces whose own can differ by 2 eV. An insulator that is grown on a sheet may meet it quite differently, and its screening of the sheet's gap isn't included.", "A stack has a gap if r²SCAN gives it over 0.3 eV at its one k-point. The others are averaged in, and the mean is unsound if they are the majority.", "By our own rule, a cell is partly crystallised if its cations' strongest Bragg peak is over half a perfect crystal's. Glassy ones have 0.15 to 0.4 of it, and some lie between.", "The hybrid's gaps of these glasses can miss those of real films by about 2 eV either way. Silica's is 9.9 eV against a measured 8.9 (Afanas'ev and Stesmans, 2000).", "The quick quench leaves defects in some films, such as molecules of water, or silicon with under four anions."], "this_stack": {"electron_barrier_ev": 2.637, "hole_barrier_ev": 1.234, "r2scan_gap_at_one_k_point_ev": 2.045}, "mean_of_all_stacks": {"electron_barrier_ev": 2.825, "hole_barrier_ev": 1.046, "percent_with_a_gap": 100.0}, "partly_crystallised": false, "strongest_bragg_peak_of_the_cations": 0.452, "closest_pair_across_without_hydrogen": {"atoms": "S–O", "angstrom": 3.01}, "hydrogens_on_no_anion": 0, "quench_ps": 14.7, "structure_from_learned_potential": {"lattice_angstrom": [[11.0, 0.0, 0.0], [-5.5, 9.526, 0.0], [0.0, 0.0, 23.225]], "sites_fractional": [["Mo", 0.1628, 0.6767, 0.0608], ["S", 0.8299, 0.3423, 0.9947], ["S", 0.8299, 0.3433, 0.1281], ["Mo", 0.3307, 0.0095, 0.0616], ["S", 0.9962, 0.6766, 0.9943], ["S", 0.9956, 0.6742, 0.1283], ["Mo", 0.1653, 0.1752, 0.0622], ["S", 0.8312, 0.8445, 0.9962], ["S", 0.8289, 0.8408, 0.1286], ["Mo", 0.3303, 0.5087, 0.0606], ["S", 0.9976, 0.1745, 0.9954], ["S", 0.9983, 0.1765, 0.1289], ["Mo", 0.497, 0.8426, 0.0608], ["S", 0.1626, 0.5086, 0.994], ["S", 0.1622, 0.51, 0.1268], ["Mo", 0.4979, 0.3433, 0.0617], ["S", 0.1639, 0.0088, 0.9951], ["S", 0.1652, 0.009, 0.1293], ["Mo", 0.663, 0.6748, 0.0612], ["S", 0.3309, 0.341, 0.9945], ["S", 0.3312, 0.344, 0.1287], ["Mo", 0.8302, 0.0089, 0.0626], ["S", 0.4974, 0.6758, 0.9937], ["S", 0.4955, 0.6758, 0.1277], ["Mo", 0.6639, 0.1758, 0.0615], ["S", 0.3304, 0.8436, 0.9941], ["S", 0.331, 0.8426, 0.1278], ["Mo", 0.8296, 0.5092, 0.061], ["S", 0.4971, 0.1766, 0.9949], ["S", 0.4978, 0.1766, 0.1282], ["Mo", 0.9974, 0.8423, 0.0623], ["S", 0.6631, 0.5085, 0.994], ["S", 0.6646, 0.51, 0.1284], ["Mo", 0.9958, 0.3419, 0.0615], ["S", 0.6653, 0.0098, 0.9944], ["S", 0.6625, 0.0084, 0.1285], ["O", 0.5023, 0.7033, 0.7881], ["O", 0.6977, 0.3257, 0.4881], ["O", 0.8549, 0.1832, 0.7521], ["O", 0.3627, 0.3556, 0.5902], ["O", 0.2566, 0.9151, 0.5689], ["Sc", 0.6543, 0.1932, 0.418], ["Sc", 0.2832, 0.4237, 0.3183], ["Sc", 0.3479, 0.9271, 0.2736], ["Sc", 0.5316, 0.797, 0.3187], ["Sc", 0.7178, 0.1338, 0.826], ["Sc", 0.3341, 0.9358, 0.3986], ["O", 0.2123, 0.3894, 0.5036], ["Sc", 0.3303, 0.09, 0.5106], ["Al", 0.4889, 0.7869, 0.5931], ["O", 0.3283, 0.7727, 0.4549], ["O", 0.3478, 0.6075, 0.6985], ["Sc", 0.9401, 0.4487, 0.789], ["O", 0.4732, 0.0457, 0.4697], ["O", 0.9267, 0.4763, 0.2675], ["O", 0.4054, 0.2832, 0.4778], ["O", 0.0308, 0.6701, 0.5786], ["Sc", 0.1318, 0.6125, 0.286], ["O", 0.8382, 0.1979, 0.2377], ["Sc", 0.8909, 0.5261, 0.5026], ["Sc", 0.0464, 0.3107, 0.7031], ["Sc", 0.2197, 0.1144, 0.7369], ["Sc", 0.8123, 0.9555, 0.3974], ["Sc", 0.8124, 0.4934, 0.3373], ["Sc", 0.4145, 0.0406, 0.786], ["O", 0.6221, 0.891, 0.5437], ["O", 0.6398, 0.7444, 0.2493], ["O", 0.9427, 0.4242, 0.7], ["O", 0.2438, 0.5183, 0.2506], ["Sc", 0.7194, 0.7063, 0.6706], ["O", 0.8139, 0.2871, 0.3571], ["O", 0.5244, 0.9261, 0.2563], ["Al", 0.9931, 0.043, 0.4983], ["O", 0.5556, 0.6704, 0.607], ["O", 0.7488, 0.5675, 0.5402], ["Al", 0.499, 0.2957, 0.3168], ["O", 0.9838, 0.9606, 0.2389], ["O", 0.9747, 0.9202, 0.3621], ["Sc", 0.1454, 0.1853, 0.6127], ["O", 0.807, 0.5764, 0.4244], ["O", 0.4846, 0.5828, 0.3243], ["O", 0.8134, 0.7542, 0.8817], ["O", 0.1356, 0.4186, 0.7823], ["O", 0.4988, 0.1656, 0.2668], ["Sc", 0.7036, 0.2231, 0.7045], ["O", 0.8934, 0.3997, 0.5688], ["O", 0.8958, 0.3089, 0.8606], ["O", 0.3189, 0.6566, 0.5719], ["Sc", 0.9054, 0.5274, 0.6379], ["Sc", 0.5592, 0.3242, 0.8305], ["O", 0.5736, 0.0149, 0.757], ["Sc", 0.6789, 0.2551, 0.5717], ["O", 0.9453, 0.1334, 0.55], ["O", 0.0347, 0.0028, 0.7708], ["Al", 0.3721, 0.4036, 0.5136], ["O", 0.0356, 0.659, 0.3568], ["O", 0.8692, 0.8659, 0.4745], ["O", 0.1538, 0.4761, 0.3592], ["Al", 0.6418, 0.6082, 0.2887], ["O", 0.9691, 0.1076, 0.6686], ["O", 0.4711, 0.1656, 0.7026], ["O", 0.5254, 0.5577, 0.4906], ["Sc", 0.8572, 0.9925, 0.7466], ["O", 0.5217, 0.0415, 0.3596], ["O", 0.928, 0.7143, 0.6731], ["Sc", 0.0195, 0.8395, 0.2861], ["O", 0.7944, 0.7688, 0.7538], ["O", 0.7597, 0.9607, 0.8319], ["Sc", 0.9688, 0.7737, 0.4181], ["O", 0.6947, 0.8816, 0.6853], ["Sc", 0.4932, 0.3333, 0.6521], ["O", 0.8438, 0.8432, 0.5979], ["Sc", 0.155, 0.6162, 0.4139], ["O", 0.6956, 0.3762, 0.6446], ["O", 0.7179, 0.3278, 0.7819], ["O", 0.2542, 0.3025, 0.7014], ["O", 0.1571, 0.7815, 0.2449], ["O", 0.0666, 0.7017, 0.4702], ["O", 0.3367, 0.2745, 0.3348], ["O", 0.0212, 0.1353, 0.4325], ["O", 0.1202, 0.3669, 0.6193], ["O", 0.5416, 0.4934, 0.8209], ["O", 0.3195, 0.7699, 0.3347], ["O", 0.0056, 0.4322, 0.4583], ["Sc", 0.5006, 0.8164, 0.7216], ["O", 0.6028, 0.3373, 0.3795], ["Sc", 0.0336, 0.3443, 0.5356], ["Sc", 0.6962, 0.7131, 0.533], ["O", 0.6067, 0.8144, 0.4024], ["O", 0.5456, 0.5108, 0.6956], ["Sc", 0.7987, 0.0134, 0.6117], ["O", 0.2021, 0.9933, 0.4388], ["O", 0.1824, 0.0336, 0.6524], ["O", 0.233, 0.9793, 0.3278], ["O", 0.2312, 0.9206, 0.7469], ["Sc", 0.9859, 0.2911, 0.3908], ["O", 0.8194, 0.6755, 0.3099], ["O", 0.9813, 0.6355, 0.7992], ["Sc", 0.3313, 0.5127, 0.626], ["O", 0.6167, 0.441, 0.277], ["Sc", 0.6704, 0.7038, 0.8239], ["Sc", 0.5547, 0.906, 0.4641], ["Sc", 0.6765, 0.1128, 0.2884], ["O", 0.468, 0.1732, 0.5869], ["O", 0.45, 0.8802, 0.6448], ["Sc", 0.2134, 0.7398, 0.5339], ["Sc", 0.3998, 0.5007, 0.756], ["O", 0.7652, 0.9968, 0.3185], ["O", 0.7467, 0.0782, 0.4419], ["Sc", 0.9382, 0.1021, 0.2654], ["Sc", 0.1632, 0.1024, 0.3731], ["Sc", 0.6105, 0.4406, 0.4574], ["O", 0.1254, 0.0519, 0.5443], ["Sc", 0.0405, 0.8572, 0.602], ["O", 0.3695, 0.1968, 0.8004], ["O", 0.0778, 0.2223, 0.3257], ["Sc", 0.003, 0.7943, 0.7557], ["O", 0.5469, 0.1323, 0.8559], ["Sc", 0.3658, 0.0067, 0.6428], ["O", 0.7191, 0.1403, 0.6278], ["H", 0.8984, 0.3811, 0.2529], ["H", 0.2936, 0.5443, 0.2146], ["H", 0.725, 0.8148, 0.2312], ["H", 0.5136, 0.2059, 0.2284], ["H", 0.8253, 0.9629, 0.8605], ["H", 0.1067, 0.3569, 0.8154], ["H", 0.9051, 0.3372, 0.9004], ["H", 0.8854, 0.7385, 0.8982]]}, "structure_after_r2scan": {"lattice_angstrom": [[11.0, 0.0, 0.0], [-5.5, 9.526, 0.0], [0.0, 0.0, 23.225]], "sites_fractional": [["Mo", 0.1903, 0.7741, 0.0573], ["S", 0.8583, 0.4417, 0.9895], ["S", 0.8564, 0.4398, 0.1241], ["Mo", 0.3571, 0.1074, 0.0563], ["S", 0.0246, 0.7748, 0.9901], ["S", 0.0233, 0.7742, 0.1246], ["Mo", 0.1912, 0.274, 0.0569], ["S", 0.8575, 0.9413, 0.9897], ["S", 0.8567, 0.9418, 0.1242], ["Mo", 0.3575, 0.6076, 0.0568], ["S", 0.0249, 0.2744, 0.9899], ["S", 0.0244, 0.274, 0.1243], ["Mo", 0.5239, 0.9406, 0.0563], ["S", 0.1905, 0.6077, 0.9898], ["S", 0.1906, 0.6076, 0.1243], ["Mo", 0.5248, 0.4414, 0.0568], ["S", 0.1899, 0.107, 0.9895], ["S", 0.1908, 0.107, 0.1245], ["Mo", 0.6906, 0.7745, 0.0569], ["S", 0.3577, 0.4409, 0.9896], ["S", 0.3585, 0.4409, 0.1241], ["Mo", 0.857, 0.1079, 0.0569], ["S", 0.524, 0.7735, 0.9892], ["S", 0.5241, 0.7748, 0.1241], ["Mo", 0.6907, 0.2738, 0.056], ["S", 0.3563, 0.94, 0.9895], ["S", 0.3578, 0.9411, 0.1243], ["Mo", 0.8575, 0.6078, 0.0569], ["S", 0.524, 0.2751, 0.9889], ["S", 0.5244, 0.2739, 0.1234], ["Mo", 0.0236, 0.9409, 0.0572], ["S", 0.691, 0.6082, 0.9896], ["S", 0.6913, 0.6081, 0.1244], ["Mo", 0.0243, 0.4409, 0.057], ["S", 0.6909, 0.1068, 0.9889], ["S", 0.6895, 0.1072, 0.1236], ["O", 0.5081, 0.6842, 0.7905], ["O", 0.6703, 0.301, 0.4848], ["O", 0.8352, 0.1574, 0.7525], ["O", 0.3541, 0.3305, 0.5888], ["O", 0.2526, 0.8938, 0.5652], ["Sc", 0.6427, 0.1607, 0.4171], ["Sc", 0.2798, 0.3901, 0.3184], ["Sc", 0.3444, 0.9028, 0.2742], ["Sc", 0.5325, 0.7697, 0.3189], ["Sc", 0.7004, 0.1101, 0.8277], ["Sc", 0.3252, 0.9005, 0.3978], ["O", 0.2092, 0.38, 0.5012], ["Sc", 0.3202, 0.0635, 0.5089], ["Al", 0.4875, 0.7577, 0.5977], ["O", 0.3194, 0.7424, 0.4574], ["O", 0.3508, 0.5805, 0.7033], ["Sc", 0.9262, 0.4169, 0.7878], ["O", 0.4647, 0.0168, 0.4679], ["O", 0.9325, 0.4476, 0.2736], ["O", 0.3843, 0.2549, 0.4721], ["O", 0.053, 0.6535, 0.5971], ["Sc", 0.1384, 0.5871, 0.2896], ["O", 0.8355, 0.1647, 0.2381], ["Sc", 0.867, 0.4854, 0.4998], ["Sc", 0.0285, 0.285, 0.7009], ["Sc", 0.205, 0.091, 0.7392], ["Sc", 0.8015, 0.9209, 0.4009], ["Sc", 0.827, 0.4677, 0.3453], ["Sc", 0.4047, 0.0299, 0.7887], ["O", 0.6167, 0.8616, 0.547], ["O", 0.6509, 0.7255, 0.2512], ["O", 0.9192, 0.3912, 0.6979], ["O", 0.2309, 0.4798, 0.2504], ["Sc", 0.7136, 0.6833, 0.6751], ["O", 0.8071, 0.2549, 0.358], ["O", 0.5208, 0.8988, 0.2572], ["Al", 0.9872, 0.019, 0.5008], ["O", 0.553, 0.6394, 0.6107], ["O", 0.7784, 0.5616, 0.5564], ["Al", 0.4875, 0.269, 0.3081], ["O", 0.9485, 0.9024, 0.242], ["O", 0.959, 0.8759, 0.3647], ["Sc", 0.1397, 0.1587, 0.6148], ["O", 0.7971, 0.5538, 0.428], ["O", 0.4793, 0.5558, 0.3255], ["O", 0.8807, 0.7642, 0.8598], ["O", 0.1136, 0.3831, 0.7803], ["O", 0.4926, 0.137, 0.2612], ["Sc", 0.6887, 0.1968, 0.7033], ["O", 0.8796, 0.3718, 0.5671], ["O", 0.8797, 0.2823, 0.8616], ["O", 0.3208, 0.6279, 0.5744], ["Sc", 0.8835, 0.5048, 0.6371], ["Sc", 0.5596, 0.3125, 0.8322], ["O", 0.5543, 0.9845, 0.7632], ["Sc", 0.665, 0.2279, 0.5706], ["O", 0.9375, 0.1105, 0.5503], ["O", 0.0219, 0.9999, 0.7744], ["Al", 0.3637, 0.3797, 0.5128], ["O", 0.0383, 0.6347, 0.3633], ["O", 0.8656, 0.8391, 0.4794], ["O", 0.1531, 0.445, 0.3619], ["Al", 0.6245, 0.5688, 0.2829], ["O", 0.9592, 0.085, 0.6695], ["O", 0.4569, 0.1301, 0.7022], ["O", 0.5303, 0.5256, 0.4932], ["Sc", 0.8433, 0.9737, 0.7468], ["O", 0.5084, 0.023, 0.3567], ["O", 0.9066, 0.6864, 0.6783], ["Sc", 0.0031, 0.7935, 0.2893], ["O", 0.7829, 0.7551, 0.7576], ["O", 0.7517, 0.9409, 0.8376], ["Sc", 0.9739, 0.7545, 0.4281], ["O", 0.6807, 0.8591, 0.6856], ["Sc", 0.4763, 0.3027, 0.6542], ["O", 0.8395, 0.8248, 0.6021], ["Sc", 0.1483, 0.5762, 0.4211], ["O", 0.6755, 0.3411, 0.6438], ["O", 0.7022, 0.2987, 0.7815], ["O", 0.2549, 0.2777, 0.6967], ["O", 0.1531, 0.7503, 0.2473], ["O", 0.054, 0.6574, 0.4792], ["O", 0.3315, 0.2413, 0.3399], ["O", 0.0114, 0.1022, 0.433], ["O", 0.1129, 0.3414, 0.6194], ["O", 0.5578, 0.4913, 0.8311], ["O", 0.3219, 0.7455, 0.335], ["O", 0.983, 0.3912, 0.4566], ["Sc", 0.4898, 0.7922, 0.7249], ["O", 0.6084, 0.3236, 0.3666], ["Sc", 0.027, 0.3205, 0.5368], ["Sc", 0.6978, 0.6821, 0.5383], ["O", 0.5967, 0.7847, 0.4048], ["O", 0.5459, 0.4817, 0.7011], ["Sc", 0.7893, 0.9885, 0.6118], ["O", 0.1843, 0.9489, 0.4397], ["O", 0.1744, 0.0014, 0.6557], ["O", 0.2211, 0.9468, 0.3281], ["O", 0.2081, 0.9071, 0.7669], ["Sc", 0.9796, 0.2568, 0.39], ["O", 0.799, 0.6129, 0.3039], ["O", 0.9745, 0.6027, 0.8008], ["Sc", 0.3247, 0.4834, 0.6296], ["O", 0.5479, 0.3995, 0.2569], ["Sc", 0.6756, 0.7003, 0.8309], ["Sc", 0.5433, 0.8729, 0.4679], ["Sc", 0.6719, 0.087, 0.2882], ["O", 0.4549, 0.1491, 0.5849], ["O", 0.4368, 0.8489, 0.6467], ["Sc", 0.2076, 0.7097, 0.5408], ["Sc", 0.4115, 0.4802, 0.7604], ["O", 0.7584, 0.9706, 0.3226], ["O", 0.7319, 0.0466, 0.4431], ["Sc", 0.9264, 0.0618, 0.2673], ["Sc", 0.1537, 0.067, 0.3733], ["Sc", 0.5837, 0.406, 0.4431], ["O", 0.125, 0.0361, 0.5447], ["Sc", 0.0261, 0.8213, 0.6108], ["O", 0.3747, 0.2029, 0.7963], ["O", 0.0725, 0.1861, 0.3251], ["Sc", 0.9831, 0.7756, 0.777], ["O", 0.5353, 0.1191, 0.8592], ["Sc", 0.3599, 0.9818, 0.6382], ["O", 0.7021, 0.1107, 0.6266], ["H", 0.9038, 0.3528, 0.259], ["H", 0.2766, 0.5011, 0.2135], ["H", 0.7508, 0.7866, 0.2422], ["H", 0.5098, 0.1861, 0.2245], ["H", 0.8353, 0.9691, 0.8607], ["H", 0.0905, 0.3218, 0.8135], ["H", 0.8967, 0.3173, 0.9004], ["H", 0.9111, 0.7226, 0.8888]]}, "definitions": "The barrier for holes is the channel's valence edge less the insulator's, and that for electrons is the insulator's conduction edge less the channel's. By our own rule, the glass's valence edge passes over one filled level for every 20 anions, which in oxides usually puts it 0.2 to 0.7 eV under the highest, and with nitrogen can put it further. Its conduction edge passes over up to as many empty levels that are spread over fewer than ten atoms.", "run_times": ["r²SCAN and HSE06 on the channel in our DFT code, 2 runs (3 to 12 atoms): 8 to 30 s each on 16 vCPUs (AMD EPYC, Intel Xeon).", "melt, quench and vibrations of the glass with PET-MAD, 6 runs (105 atoms): 1,690 to 1,758 s each on 4 vCPUs (AMD EPYC).", "r²SCAN relaxation of the glass in our DFT code, 6 runs (105 atoms): 90 to 302 s each on 16 vCPUs (AMD EPYC, Intel Xeon).", "levels of the glass in our DFT code, once with HSE06 and twice with dielectric-dependent PBE0, 6 runs (105 atoms): 228 to 776 s each on 16 vCPUs (AMD EPYC, Intel Xeon).", "melt and quench of the film with PET-MAD, 16 runs (132 atoms): 1,525 to 1,993 s each on 4 vCPUs (AMD EPYC).", "relaxation of the sheet on the film with PET-MAD and D3, 16 runs (168 atoms): 398 to 735 s each on 4 vCPUs (AMD EPYC).", "r²SCAN+rVV10 relaxation of the stack in our DFT code, 16 runs (168 atoms): 62 to 226 s each on 16 vCPUs (AMD EPYC, Intel Xeon)."]}